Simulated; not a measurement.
{"material": "amorphous In₆₁Ga₂₁Zn₁₀Sn₈ oxide", "family": "amorphous oxide semiconductors", "design": {"base": "In", "second": "Ga", "second_percent": 21, "third": "Sn", "third_percent": 8, "fourth": "Zn", "fourth_percent": 10}, "nominal_atomic_percent": {"Ga": 8.43, "In": 24.5, "O": 59.84, "Sn": 3.21, "Zn": 4.02}, "method": "One cell of this glass, which learned potentials quenched from the melt and DFT then relaxed. One cell's values scatter about the glass's. Springs kept the hot anions from pairing. So fast a quench leaves more disorder than a real glass has, and the composition may really crystallise or unmix. VASP then calculated the cells in r²SCAN+rVV10 at one k-point, without spin. A cell counts as relaxed if no force is over 0.15 eV/Å. A learned potential proposes how the ions follow a strain or a field, and directions in which it slides are pinned. That can leave one cell's modulus a fifth too high. The moduli are Voigt's averages, an upper bound. Neighbours are counted within 1.32 times the cation's usual distance to its three nearest anions, and their means are over the cations. The mean bond length averages each kind of bond's median. The formation energy is from the elements' crystals and molecules, whose runs had their own cutoff and k-meshes, with no correction. The electrons' responses are plain r²SCAN's. ε∞ is from our DFT code, by perturbation theory on a 3×3×3 mesh, with the cells as VASP had relaxed them. The ions' part of κ is VASP's, with Born charges from a finite field at one k-point. The spectrum is VASP's, of independent electrons on a 3×3×3 mesh, with the empty bands raised by HSE06's shift. Tauc's line is fitted where α is 30,000 to 200,000 per cm, and no gap is given where it ends well below the cells' lowest transitions. The index is at 633 nm, from our DFT code's ε∞, with that spectrum's dispersion.", "check_against_measurements": {"summary": "Against measurements on dense films and bulk glasses of oxides and oxynitrides, this method's mean error, and its root-mean-square error in a change, were: density 1% low and 5% (45 cases); Young's modulus 18% low and 21% (29 cases); index 1% high and 3% (34 cases); dielectric constant κ 3% low and 37% (76 cases); Tauc gap 13% low and 23% (31 cases, and 1 with no value). Over amorphous materials of all sorts, they were 1% high and 2% for 50 bond lengths, and 1% high and 13% for 53 coordination numbers. No formation energy or thermal conductivity was compared. Those cases had ε∞ from VASP's finite field at one k-point, so the index and κ with our DFT code's ε∞ haven't been compared with measurements.", "properties": {"density": {"bar": "met", "least_change_taken_as_resolved": "12%"}, "Young's modulus": {"bar": "missed, with an error in a change of 21% (23% among films), against a bar of 11% and 64% for predicting no change", "least_change_taken_as_resolved": "26%"}, "refractive index": {"bar": "missed, with an error in a change of 4.1% among films, against a bar of 3.5% and 19% for predicting no change", "least_change_taken_as_resolved": "7%"}, "dielectric constant κ": {"bar": "missed, with an error in a change of 37% (45% among films), against a bar of 15% and 90% for predicting no change", "least_change_taken_as_resolved": "57%"}, "mean bond length": {"bar": "missed, with an error in a change of 2.7% among films, against a bar of 2% and 22% for predicting no change", "least_change_taken_as_resolved": "4%"}, "mean coordination number": {"bar": "missed, with an error in a change of 13% (15% among films), against a bar of 10% and 69% for predicting no change", "least_change_taken_as_resolved": "17%"}}}, "atoms_in_the_cell": {"Ga": 9, "In": 25, "O": 61, "Sn": 3, "Zn": 4}, "density_g_per_cm3": 6.676, "youngs_modulus_gpa": 132.192, "mean_coordination": 5.439, "mean_bond_length_angstrom": 2.088, "formation_energy_ev_per_atom": -1.837, "static_dielectric_constant": 15.722, "refractive_index": 2.155, "bulk_modulus_gpa": 116.884, "shear_modulus_gpa": 50.397, "electronic_dielectric_constant": 4.395, "hse06_gap_between_levels_at_gamma_ev": 2.352, "failures": [], "structure_from_the_learned_potential": {"cubic_cell_side_angstrom": 10.86, "positions_angstrom": {"Ga": [[0.152, 6.985, 4.959], [7.728, 0.407, 6.437], [9.075, 9.42, 2.384], [1.179, 8.044, 7.774], [8.462, 7.69, 6.986], [1.721, 9.393, 10.519], [5.323, 9.105, 7.421], [2.323, 10.667, 7.965], [7.284, 3.646, 1.686]], "In": [[1.032, 2.432, 6.155], [1.778, 5.533, 0.129], [5.128, 6.023, 1.839], [3.294, 7.314, 4.802], [4.322, 9.411, 2.179], [0.621, 4.223, 3.536], [9.229, 1.51, 3.498], [3.59, 2.762, 1.975], [6.258, 8.793, 4.593], [4.458, 0.253, 10.517], [8.956, 4.031, 6.014], [3.686, 0.003, 5.061], [1.638, 2.365, 9.6], [7.365, 2.342, 9.189], [1.499, 0.418, 2.699], [10.843, 10.192, 5.594], [2.369, 5.111, 7.135], [8.336, 6.562, 3.567], [9.947, 7.77, 10.093], [7.221, 9.379, 10.306], [10.102, 3.405, 0.638], [1.134, 8.063, 2.27], [10.011, 0.385, 8.99], [4.788, 2.164, 7.335], [6.136, 5.657, 6.713]], "O": [[9.5, 0.248, 6.87], [6.747, 1.62, 7.32], [0.361, 4.305, 7.119], [0.207, 6.727, 8.589], [10.128, 7.896, 3.22], [5.907, 10.306, 0.935], [4.0, 4.546, 2.859], [3.279, 5.714, 9.063], [1.595, 6.613, 3.725], [2.57, 9.345, 3.478], [4.151, 5.598, 5.85], [1.731, 0.768, 4.958], [2.97, 3.485, 0.06], [4.505, 2.226, 5.224], [7.603, 8.488, 3.102], [5.163, 2.06, 9.651], [10.053, 8.189, 6.058], [7.197, 5.49, 2.188], [8.564, 5.797, 7.306], [8.039, 0.363, 9.551], [8.383, 8.342, 8.696], [8.051, 3.281, 0.04], [6.049, 2.514, 2.492], [0.996, 7.524, 0.257], [8.989, 3.237, 8.079], [5.736, 4.653, 0.209], [8.85, 8.753, 0.649], [3.53, 6.531, 0.628], [5.78, 4.102, 8.112], [5.404, 7.293, 7.987], [0.395, 4.928, 1.621], [4.827, 7.582, 3.272], [5.307, 10.517, 3.736], [7.026, 4.243, 5.289], [3.961, 0.196, 7.182], [2.498, 0.319, 9.756], [6.06, 7.437, 0.006], [1.011, 1.231, 7.844], [8.4, 0.273, 2.066], [1.556, 9.545, 6.726], [4.394, 8.846, 5.779], [9.015, 3.312, 2.484], [0.875, 9.924, 1.261], [5.327, 9.611, 9.19], [10.418, 10.589, 3.622], [3.062, 3.214, 8.08], [2.01, 3.98, 5.149], [7.606, 1.133, 4.738], [1.467, 2.493, 2.537], [0.288, 9.47, 9.223], [9.916, 5.506, 4.583], [0.528, 4.218, 9.874], [3.516, 0.729, 1.692], [10.776, 1.648, 10.528], [1.654, 6.936, 6.271], [10.248, 2.755, 4.895], [9.087, 5.776, 10.273], [3.509, 9.112, 0.297], [6.914, 9.596, 6.498], [7.276, 7.122, 5.521], [2.693, 8.526, 8.827]], "Sn": [[9.966, 4.972, 8.603], [4.284, 7.589, 9.805], [4.451, 4.077, 9.637]], "Zn": [[6.324, 2.598, 4.531], [3.893, 4.027, 4.684], [7.255, 5.92, 10.634], [6.539, 0.594, 2.378]]}}, "structure_relaxed_by_dft": {"cubic_cell_side_angstrom": 10.819, "positions_angstrom": {"Ga": [[0.146, 6.959, 4.93], [7.704, 0.405, 6.397], [9.089, 9.436, 2.371], [1.142, 8.027, 7.722], [8.4, 7.693, 6.963], [1.698, 9.368, 10.488], [5.297, 9.089, 7.404], [2.334, 10.575, 7.954], [7.228, 3.642, 1.66]], "In": [[1.027, 2.415, 6.135], [1.767, 5.507, 0.104], [5.102, 6.008, 1.846], [3.284, 7.277, 4.79], [4.307, 9.367, 2.179], [0.658, 4.246, 3.516], [9.207, 1.533, 3.462], [3.59, 2.747, 1.982], [6.241, 8.761, 4.578], [4.447, 0.258, 10.495], [8.92, 4.011, 5.97], [3.649, 10.802, 5.046], [1.63, 2.339, 9.572], [7.326, 2.336, 9.144], [1.484, 0.424, 2.678], [10.8, 10.153, 5.556], [2.348, 5.095, 7.113], [8.319, 6.555, 3.538], [9.909, 7.73, 10.053], [7.197, 9.346, 10.293], [10.062, 3.389, 0.645], [1.157, 7.988, 2.251], [9.966, 0.394, 8.951], [4.757, 2.154, 7.297], [6.133, 5.635, 6.701]], "O": [[9.475, 0.264, 6.835], [6.715, 1.624, 7.264], [0.346, 4.296, 7.074], [0.218, 6.681, 8.561], [10.136, 7.859, 3.251], [5.89, 10.262, 0.952], [3.969, 4.542, 2.859], [3.254, 5.7, 9.039], [1.612, 6.525, 3.699], [2.55, 9.27, 3.48], [4.144, 5.583, 5.856], [1.712, 0.765, 4.903], [2.958, 3.468, 0.071], [4.469, 2.193, 5.189], [7.626, 8.508, 3.119], [5.139, 2.05, 9.618], [10.025, 8.167, 6.078], [7.178, 5.501, 2.15], [8.502, 5.78, 7.286], [7.992, 0.358, 9.5], [8.343, 8.318, 8.692], [8.022, 3.265, 0.026], [5.985, 2.504, 2.465], [1.0, 7.503, 0.233], [8.951, 3.206, 8.034], [5.708, 4.62, 0.231], [8.837, 8.714, 0.662], [3.504, 6.513, 0.642], [5.761, 4.085, 8.09], [5.384, 7.267, 7.971], [0.377, 4.943, 1.602], [4.83, 7.55, 3.276], [5.281, 10.478, 3.736], [6.981, 4.219, 5.258], [3.974, 0.174, 7.165], [2.486, 0.319, 9.746], [6.031, 7.414, 0.032], [1.021, 1.205, 7.815], [8.39, 0.327, 1.997], [1.573, 9.507, 6.648], [4.381, 8.806, 5.761], [8.954, 3.34, 2.48], [0.842, 9.874, 1.272], [5.308, 9.582, 9.178], [10.354, 10.542, 3.588], [3.044, 3.2, 8.049], [2.016, 3.957, 5.138], [7.574, 1.105, 4.682], [1.439, 2.502, 2.491], [0.285, 9.431, 9.153], [9.868, 5.476, 4.569], [0.524, 4.179, 9.823], [3.487, 0.713, 1.705], [10.728, 1.62, 10.509], [1.641, 6.907, 6.234], [10.218, 2.737, 4.864], [9.056, 5.744, 10.237], [3.485, 9.074, 0.304], [6.925, 9.531, 6.493], [7.245, 7.085, 5.48], [2.689, 8.53, 8.759]], "Sn": [[9.914, 4.943, 8.564], [4.266, 7.571, 9.773], [4.432, 4.062, 9.607]], "Zn": [[6.288, 2.576, 4.504], [3.902, 4.02, 4.685], [7.236, 5.907, 10.635], [6.532, 0.585, 2.399]]}}, "run_times": ["r²SCAN response to a field in our DFT code, 4 runs (97 to 102 atoms): 28 to 33 s each on one H100."]}